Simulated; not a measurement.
{"formula": "SrCuScS3", "space_group": "Cmcm", "property": "point defect", "of": {"defect": "Sr on Cu's site"}, "method": {"name": "r²SCAN supercell at one k-point, searched from several starting structures in PBEsol, corrected for its size, and set against HSE06's band edges", "program": "VASP 6.6.1, with our DFT code for the band edges and the permittivity, and pydefect 0.10.1 for the correction"}, "notes": ["Charges from +1 to −1 were calculated, in a supercell of 60 atoms whose images lie 9.7 Å apart. There, at one mean-value k-point, away from Γ, VASP relaxed eight defect structures with PBEsol, and then, with r²SCAN, the best at each charge that the defect held. A relaxation stops, often at its first step in the second functional, once it is predicted to gain under 4 meV more in the first or 8 meV in the second, and that gain is counted. One that runs out of steps may have up to 50 meV left. The size correction (after Kumagai and Oba) uses a static permittivity of 13 to 21 by axis.", "Only the nearest neighbours are listed, so longer bonds may be left out.", "The remaining notes are on the crystal's structure and ground state.", "r²SCAN puts Cu's and Ag's filled d levels too high, so such a compound's gap is typically 0.6 to 1.1 eV too narrow, and can close."], "caution": "Some of these results are doubtful; see the notes after them.", "values": {"host_band_gap_eV": 1.89, "stable_charges": [1, 0], "transition_levels": [{"charges": "+1/0", "above_valence_band_eV": 1.85, "below_conduction_band_eV": 0.03, "kind": "shallow donor"}], "formation_energy_with_fermi_level_at_valence_band_top_eV": {"+1": 3.36, "0": 5.21}, "formation_energy_with_fermi_level_in_mid_gap_eV": 4.3, "growth_for_these_energies": {"favours_the_defect": "most", "chemical_potentials_from_elements_at_0_K_eV": {"Sr": -3.69, "Cu": 0.0}, "in_equilibrium_with": ["elemental Cu", "solid SrS from the Materials Project", "solid SrSc₂S₄ from the Materials Project"]}, "opposite_growth": {"chemical_potentials_from_elements_at_0_K_eV": {"Sr": -4.83, "Cu": -0.2}, "in_equilibrium_with": ["solid CuScS₂ from the Materials Project", "solid CuS from the Materials Project"], "adds_to_formation_energy_eV": 0.95}}, "structure": {"cell": {"a": 3.827, "b": 12.906, "c": 9.744}, "sites": [["Sr", "4c", 0, 0.2522, 0.25], ["Cu", "4c", 0, 0.5292, 0.25], ["Sc", "4a", 0, 0, 0], ["S", "4c", 0, 0.9275, 0.25], ["S", "8f", 0, 0.3679, 0.5587]], "relaxed_in": "r²SCAN", "starting_structure": "a calculated one, made by putting other elements into a structure from the Materials Project or the Crystallography Open Database and relaxing it with the learned potential PET-OMat"}, "ground_state": {"method": "r²SCAN", "program": "our DFT code", "energy_above_hull_meV_per_atom": 0, "magnetic_order": "none"}, "notes_on_the_results": {"notes": ["Aligned by the mean electrostatic potential, HSE06's valence-band top lies 0.56 eV below r²SCAN's, and its conduction-band bottom 0.16 eV above r²SCAN's, whose gap is 1.17 eV with the supercell's settings. Unless it is said below, a deep level stays put while those edges move, so its depth changes by that edge's shift.", "The level (+1/0) is shallow: no deeper state of its electron was found by a search that began in PBEsol, and a hydrogen-like model with a calculated band mass of 0.76 free-electron masses binds it by roughly 0.035 eV.", "At a charge of +1, it has 4 S at 2.59 to 2.64 Å, where Cu had 4 S at 2.29 to 2.32 Å.", "At a charge of −1 the extra electrons spread widely from each of the search's usual starting structures that settled in PBEsol, whose conduction band lies too low. So three distorted starting structures were relaxed again at a k-point where that band lies 0.33 eV higher. None gave a settled structure with those electrons localised in the gap. A DX centre isn't ruled out."], "on_the_method": {"known_error": "This sort of defect wasn't checked systematically, but donors' levels deeper than 0.1 eV were 0.4 eV from measured ones on average, and anion vacancies' 0.6 eV; formation energies were 0.5 eV off for Schottky and Frenkel pairs, nearly all in halides, and a like calculation of neutral oxygen vacancies was 0.8 eV off."}}, "run_times": {"this_property": ["Our DFT code, r²SCAN single point (12 atoms, 48 k-points): 9 s on 4 vCPUs (Intel Xeon).", "Our DFT code, HSE06 single point with band energies (12 atoms, 96 k-points, bands at 1 k-point): 73 s on 16 vCPUs (AMD EPYC).", "Our DFT code, r²SCAN single point with band energies (12 atoms, 96 k-points, bands at 4 k-points): 16 s on 4 vCPUs (Intel Xeon).", "Our DFT code, r²SCAN DFPT Γ-point phonons, permittivity and Born charges with their ground state (12 atoms, 96 k-points, further k-points of its own for the field's response): 53 s on 16 vCPUs (AMD EPYC).", "pydefect, finite-size charge corrections, 7 runs: 2 to 4 s each on 4 vCPUs (Intel Xeon), summing to 18 s.", "Its runs, timed or not, include those on the perfect crystal, and any on an element, but not those behind its hull of competing phases."]}}